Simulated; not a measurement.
{"formula": "Ta5Co8", "space_group": "R-3m", "property": "altermagnetism and spin splitting", "method": {"name": "r²SCAN", "program": "dft", "known_error": "Its classing of a given order agreed with a second analysis for all 137 antiferromagnets in our tests, so it is as sure as the calculated order and structure."}, "notes": ["The values leave out spin–orbit coupling.", "The remaining notes are on the crystal's structure and ground state.", "r²SCAN puts the magnetic metals Cr, Fe and Co too low in energy beside many of their compounds, so one that has been made can seem unstable, most of all where that element is among its competing phases.", "r²SCAN can give a metal moments that are too large, or that the real one lacks, and can choose the wrong order."], "values": {"is_altermagnet": false, "largest_spin_moment_within_a_sphere_μB": 1.78}, "structure": {"cell": {"a": 4.827, "c": 25.616}, "sites": [["Ta", "3a", 0, 0, 0], ["Ta", "6c", 0, 0, 0.1642], ["Ta", "6c", 0, 0, 0.4459], ["Co", "6c", 0, 0, 0.3452], ["Co", "18h", 0.1591, 0.8409, 0.7434]], "relaxed_in": "r²SCAN", "starting_structure": "a calculated one from the Open Quantum Materials Database"}, "ground_state": {"method": "r²SCAN", "program": "dft", "energy_above_hull_meV_per_atom": 104, "magnetic_order": "antiferromagnetic"}, "notes_on_the_results": {"notes": ["In the calculated order, spins are opposed in all of the Co1–Co1 pairs at 2.85 Å. An element's sites are numbered as they come in the structure. The real crystal's pattern can be another.", "It isn't an altermagnet, since an inversion takes one spin's atoms to the other's, which makes the two spins' bands the same at every k-point. None of the orders that were searched is one."]}}